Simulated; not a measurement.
{"material": "amorphous Ge₂₁Se₆₈Te₁₁", "nominal_atomic_percent": {"Ge": 21.0, "Se": 68.0, "Te": 11.0}, "how_its_cells_were_made": "A learned potential (a NEP) cooled 6 melts of about 100 atoms (starting temperature 1200 K) at 0.7 K/ps, under 0.3 GPa, and another, PET-MAD, annealed them. VASP, in r²SCAN+rVV10 without spin, then relaxed each glass's atoms and volume at 0 K. The melts were cooled under a load, which was chosen to bring six trial glasses near their measured densities. So fast a quench leaves more disorder than a real glass has, and the composition may really crystallise or unmix.", "cell": "Number 4 of 6. One cell's values scatter about the glass's.", "atoms_in_the_cell": {"Ge": 21, "Se": 68, "Te": 11}, "structure": {"method": "A learned potential's quench, last relaxed in r²SCAN+rVV10 by our DFT code.", "cubic_cell_side_angstrom": 14.564, "positions_angstrom": {"Ge": [[13.91, 8.16, 8.5], [3.1, 13.61, 6.59], [7.87, 13.56, 14.08], [4.09, 11.77, 14.25], [11.54, 14.02, 0.58], [3.89, 11.89, 8.97], [2.13, 11.87, 2.05], [7.34, 10.51, 14.29], [10.32, 4.74, 13.91], [6.88, 7.43, 2.87], [0.08, 3.04, 9.34], [8.93, 5.51, 11.25], [2.06, 0.63, 3.33], [3.27, 8.37, 3.4], [7.06, 1.29, 5.11], [0.76, 1.68, 6.69], [11.69, 7.93, 5.81], [11.82, 12.57, 11.7], [13.4, 5.38, 0.69], [0.27, 10.81, 9.75], [5.51, 5.77, 9.96]], "Se": [[9.23, 10.8, 5.53], [1.06, 2.43, 4.49], [3.52, 11.29, 6.71], [5.96, 0.4, 13.75], [10.54, 5.99, 5.15], [0.44, 10.01, 7.5], [8.77, 8.65, 0.19], [6.06, 3.46, 10.31], [2.77, 6.84, 5.2], [7.57, 12.16, 1.42], [0.78, 13.88, 6.89], [10.97, 11.96, 1.65], [6.51, 6.3, 0.77], [1.75, 11.38, 14.32], [13.1, 13.76, 13.35], [12.43, 3.58, 14.02], [8.76, 9.81, 9.18], [0.36, 6.18, 13.62], [8.54, 3.67, 12.76], [2.12, 12.06, 10.57], [11.86, 2.34, 10.87], [13.25, 2.56, 7.44], [3.16, 1.68, 1.51], [13.1, 12.44, 9.7], [14.1, 1.61, 11.14], [9.75, 4.84, 9.22], [7.34, 2.84, 1.54], [9.3, 1.98, 5.45], [3.2, 7.23, 1.29], [12.32, 0.2, 4.17], [7.97, 11.86, 12.42], [0.53, 13.5, 2.7], [3.37, 6.3, 10.85], [7.11, 7.04, 11.22], [5.56, 2.52, 6.36], [11.72, 6.88, 1.46], [8.84, 8.79, 2.54], [14.38, 8.72, 10.78], [13.92, 7.7, 5.03], [11.3, 10.05, 4.78], [1.34, 8.06, 0.05], [9.86, 13.65, 10.77], [4.4, 12.5, 1.92], [2.2, 2.72, 8.28], [11.0, 10.54, 12.65], [0.45, 6.14, 8.04], [5.24, 10.24, 9.98], [5.46, 4.39, 1.64], [6.69, 9.58, 8.22], [12.33, 1.23, 2.04], [1.68, 10.14, 3.63], [4.61, 13.43, 12.59], [10.0, 5.28, 1.64], [5.47, 9.24, 3.53], [10.61, 6.64, 12.51], [5.64, 6.02, 7.59], [5.16, 9.69, 13.88], [7.05, 5.6, 4.39], [0.42, 4.98, 2.41], [6.49, 1.06, 2.75], [3.95, 14.39, 4.54], [14.35, 5.23, 10.13], [4.42, 14.23, 8.55], [10.13, 14.38, 4.79], [8.37, 6.51, 6.1], [9.58, 0.59, 14.35], [11.57, 8.16, 8.19], [6.95, 13.43, 5.53]], "Te": [[3.79, 7.87, 7.3], [3.12, 2.47, 12.41], [7.38, 13.36, 7.99], [1.26, 2.01, 14.34], [13.77, 5.16, 4.61], [10.91, 0.78, 9.15], [13.13, 9.62, 13.56], [7.49, 3.52, 8.18], [9.82, 11.83, 7.83], [13.13, 10.68, 1.65], [4.05, 5.0, 12.96]]}}, "density": {"method": "The volume that VASP's r²SCAN+rVV10 gave after the learned potential's quench.", "known_error": "It was about 4% under the measured density in 32 chalcogenide glasses and films.", "g_per_cm3": 4.46}, "thermal_conductivity": {"method": "Calculated by the harmonic theory of Allen and Feldman, in r²SCAN+rVV10 without spin, by our plane-wave PAW DFT code. That relaxed the cell's atoms again at its volume, to 0.003 eV/Å, and found its force constants by perturbation theory, at 300 eV and Γ. They were interpolated to 4×4×4 wavevectors, with the long-ranged forces of the Born charges. A mode's diffusivity sums its couplings to the others by the heat flux, and we gave that sum's delta function a Gaussian's standard deviation of 0.37 meV, which is four spacings of the lower half of the modes. The modes have Bose–Einstein statistics, and the structure is frozen at every temperature. Anharmonicity, the long free paths of sound waves, any electrons' heat and a film's interfaces are left out.", "known_error": "It usually reads low, and it failed its check on changes. For about 35 chalcogenide glasses and films at room temperature, it gave a median of about 0.75 of the measured value, and 0.6 to 1.15 for eight in ten. Most bulk selenides read about 0.7, as did Ge₂Sb₂Te₅, the best-measured film, while one laboratory's films and two Te-rich glasses mostly read high. It followed the changes among bulk Ge–Ga–Se glasses, but among like tellurides it did worse than assuming none. Other temperatures are unchecked, and many such glasses soften or crystallise below 600 K.", "at_300_k_w_per_m_k": 0.139, "along_x_y_and_z_at_300_k_w_per_m_k": [0.152, 0.136, 0.128], "by_temperature_w_per_m_k": {"100 K": 0.128, "150 K": 0.134, "200 K": 0.137, "250 K": 0.138, "300 K": 0.139, "400 K": 0.14, "500 K": 0.14, "600 K": 0.14}}, "dielectric_response": {"method": "Perturbation theory in r²SCAN+rVV10 by our DFT code, on one shifted k-point, with the ions' part from the harmonic modes at Γ. One soft mode can dominate that part in a cell.", "known_error": "These weren't checked against measurements, and defect levels in a quenched cell's gap can inflate them. In 99 chalcogenide cells the electronic constant was a median 6% above that of a method in VASP, and the static one 9%.", "electronic_dielectric_constant": 7.6, "static_dielectric_constant": 10.6, "mean_born_charges_e": {"Ge": 2.47, "Se": -0.85, "Te": 0.55}}, "run_times": ["r²SCAN+rVV10 relaxation, perturbation theory with a field and Allen–Feldman sums in our DFT code (100 atoms): 1,141 s on 16 vCPUs (AMD EPYC)."]}